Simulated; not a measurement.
{"formula": "CaYPd4Ge2", "space_group": "P-6m2", "property": "optical response and colour of a metal", "method": {"name": "r²SCAN", "program": "dft", "known_error": "In our tests on 21 metals, its reflectance near 633 nm missed the measured one by 4 percentage points in the median, but by 19 to 28 in copper, TiN and AuAl₂, and in an earlier test by 38 in VN."}, "notes": ["The spectrum is that of independent particles, without local fields or spin–orbit coupling. The free electrons' damping isn't calculated, but taken as 0.1 eV. The transitions between bands are smeared by 0.1 eV, and their lifetimes, which would smooth peaks and dips, are left out.", "A reflectance is a flat surface's at normal incidence, and the colour is that of its mirror reflection in daylight. They and ε are means over polarisations. The film is free-standing and has that mean ε, and the sunlight is AM1.5G. The sphere is far smaller than the wavelength, and a value for a range is a mean over photon energy. The dip is the lowest clear local minimum from 390 to 750 nm, and its place is only rough.", "The lowest plasmon is taken as the first energy at which ε₁ rises through zero with an ε₂ under 2, or under 5 if that zero is sharp. The strongest peak of energy loss can lie far higher. Over 8 eV ε₁ often grazes zero, so the plasmon can be many eV wide, and another zero could have counted. Its energy hasn't been tested against measurement."], "structure": {"cell": {"a": 4.346, "c": 9.204}, "sites": [["Ca", "1a", 0, 0, 0], ["Y", "1d", "1/3", "2/3", 0.5], ["Pd", "2g", 0, 0, 0.3303], ["Pd", "2h", "1/3", "2/3", 0.1831], ["Ge", "2i", "2/3", "1/3", 0.2525]], "relaxed_in": "r²SCAN", "starting_structure": "a calculated one from the Open Quantum Materials Database"}, "values": {"unscreened_plasma_energy_of_free_electrons_eV": 5.6, "least_unscreened_plasma_energy_over_polarisations_eV": 4.12, "polarisation_of_plasmon_and_onset": "across c", "lowest_plasmon_eV": 13.28, "interband_onset_eV": null, "reflectance_percent": {"450 nm": 31, "550 nm": 37, "633 nm": 58, "650 nm": 59}, "permittivity_at_633_nm": {"ε1": -3.2, "ε2": 6.4}, "dip_in_reflectance": {"wavelength_nm": 480, "reflectance_percent": 29}, "interband_ε2": {"0.5 eV": 39, "0.75 eV": 27, "1 eV": 12, "1.25 eV": 8.3, "1.5 eV": 6.4, "2 eV": 6.1, "3 eV": 7.0, "5 eV": 6.5}, "plasmonic_quality_−ε1/ε2_at_633_nm": 0.5, "colour_CIELAB": {"L*": 70, "a*": 16, "b*": 14, "C*": 21}, "sunlight_absorbed_by_an_opaque_piece_percent": 39, "daylight_through_a_10_nm_film_percent": 56, "width_of_hyperbolic_range_eV": 0.0, "absorption_of_a_small_sphere_in_water_um2_per_um3": {"400 to 700 nm": 28, "700 to 1350 nm": 7.8}, "mean_interband_ε2_from_800_to_2500_nm": 16}, "ground_state": {"method": "r²SCAN", "program": "dft", "energy_above_hull_meV_per_atom": 87, "magnetic_order": "none"}, "notes_on_the_results": {"notes": ["The free electrons' plasma energy is 5.60 eV (6.2 across c and 4.1 along c). The plasmon is given for light polarised across c, where the crystal conducts best. That polarisation's ε₁ first rises through zero at 2.32 eV, but with an ε₂ of 4.5 that is too damped to count as a plasmon. With such a loss a zero counts only if its width is under a fifth of its energy, and this one's width is 0.63 eV. The lowest zero that is sharp, or has little loss, is the plasmon at 13.28 eV.", "Up to 8 eV, the mean ε₂ of the transitions between bands has a local peak of 9.5 at 4.1 eV. For light polarised across c, the ε₂ of the transitions between bands is already over 1 at 0.3 eV, the lowest energy that is looked at, so no onset is given. A clear window, in which it stays under 1 just above the plasmon, is looked for only where the plasmon lies under 5 eV.", "At 633 nm, by axis, ε is −6.4 + 4.4i across c and 3.2 + 10i along c. Depending on the polarisation, it reflects 68% across c and 38% along c, a contrast of 30 points.", "Between 0.5 and 5 eV, a small sphere of it in water absorbs with its most prominent peak at 2.13 eV, where its cross-section for each volume is 45 μm² per μm³ and ε is −3.2 + 4.0i for the polarisation that absorbs most. By 5 eV that cross-section has risen further, to 59. The sphere's plasmon needs ε₁ near −3.5 and a small ε₂.", "From 5.25 eV to 7.62 eV, ε₁ is negative for one polarisation and positive for another, and that is the widest of several such stretches. But to count as hyperbolic it has to be larger in size than ε₂ in both, and no such range is 0.05 eV wide. Within that stretch it comes nearest at 5.72 eV, where ε is −2.6 + 7.7i across c and 1.8 + 5.8i along c."]}, "run_times": {"this_property": ["r²SCAN single point with independent-particle optics (8 atoms, 500 k-points, 137 bands, k·p interpolation between the k-points): 3.4 min on 4 vCPUs (Intel Xeon)."]}}